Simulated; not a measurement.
{"formula": "CaMoO3", "space_group": "P2_1/c", "property": "orbital make-up of the electronic states", "method": {"name": "r²SCAN+U (U = 2.7 eV on Mo), with Löwdin's projections of the states", "program": "our DFT code", "known_error": "In our tests on eleven compounds of Cr to Ni, VASP's U, which acts on other orbitals than our DFT code's, gave the d states 1 to 9 points more of the valence edge, in one made the lowest empty state another band's, and moved the d states' centre up by up to 0.4 eV and the anion's p down by up to 0.6 in the five where those were compared, while another choice of orbitals often changes a share by 10 to 60% of itself."}, "notes": ["Our DFT code projects the states on free atoms' orbitals, made orthogonal by Löwdin's method, and our own script averages over energy, so counts and shares are approximate.", "A shell's centre is the mean energy of the middle 80% of its filled states, over all its element's atoms, and its marks are the means around their 10% and 90% points. Its count includes its share of the bonds, so a formally empty shell has one too.", "What a shell has below the lowest energy that is counted, as in the 2s bands of N, O and F, is left out, so its count can be short.", "Energies are from the valence-band top, and states are counted down to −12 eV. A shell may have gaps between its marks, so its centre is a mean and needn't be a level. Weight in a distant band can pull a mark far out, and the centre too.", "The U lowers the filled states of the shell that it acts on and raises the empty ones, so these figures depend on its size.", "The shares of the highest filled and the lowest empty state are means over any states that are degenerate with them. Those within 0.3 eV can differ, since a flatter band nearby can outweigh that state.", "The rest of the states lies in shells that aren't named, such as most elements' outer s, or in no orbital, as between the atoms. Most metals' empty p shells aren't projected on, so their neighbours' counts and shares take in part of that weight.", "The empty d shell of Ca is projected on for the shares, and not for the counts.", "The d shell of Ca is wide enough to take in part of the neighbours' states, so its weight in the filled states can be too high.", "The remaining notes are on the crystal's structure and ground state.", "The gap in r²SCAN+U may be too narrow, but a U on Mo or W can also open a gap in a crystal that is really a metal.", "r²SCAN+U can choose the wrong magnetic order, or give one to a crystal that really has none.", "With a U, an order of the d orbitals can distort a crystal far more than it really does."], "caution": "The crystal's structure or ground state is in some doubt; see the notes after the results.", "values": {"filled_shells": {"Mo 4d": {"electrons_per_atom": 3.8, "centre_eV": -4.07, "lower_mark_eV": -6.5, "upper_mark_eV": -0.4}, "O 2p": {"electrons_per_atom": 5.1, "centre_eV": -4.0, "lower_mark_eV": -6.1, "upper_mark_eV": -2.1}}, "shares_within_0.3_eV_of_the_valence_band_top_percent": {"Mo 4d": 50, "O 2p": 45, "Ca 3d": 2, "the rest": 3}, "shares_within_0.3_eV_of_the_conduction_band_bottom_percent": {"Mo 4d": 72, "O 2p": 22, "Ca 3d": 2, "the rest": 4}, "shares_of_the_highest_filled_state_percent": {"Mo 4d": 49, "O 2p": 47, "Ca 3d": 2, "the rest": 2}, "shares_of_the_lowest_empty_state_percent": {"Mo 4d": 78, "O 2p": 15, "Ca 3d": 3, "the rest": 4}}, "structure": {"cell": {"a": 7.711, "b": 5.466, "c": 5.692, "beta": 90.03}, "sites": [["Ca", "4e", 0.2498, 0.0164, 0.4458], ["Mo", "2a", 0, 0, 0], ["Mo", "2b", 0.5, 0, 0], ["O", "4e", 0.0518, 0.1933, 0.7089], ["O", "4e", 0.2497, 0.5951, 0.5308], ["O", "4e", 0.4514, 0.2037, 0.6957]], "relaxed_in": "r²SCAN+U (U = 2.7 eV on Mo)", "starting_structure": "a measured one from the Crystallography Open Database"}, "ground_state": {"method": "r²SCAN+U", "program": "our DFT code", "energy_above_hull_meV_per_atom": 0, "magnetic_order": "antiferromagnetic"}, "notes_on_the_results": {"notes": ["The remaining notes are on the crystal's structure and ground state.", "The crystal's structure is within 0.1 Å of space group Pnma.", "The crystal's relaxation began in space group Pnma with 20 atoms in the primitive cell, and didn't keep that symmetry.", "The electrons with a U may settle in several states, and this is the lowest that a search found in this cell."]}, "run_times": {"this_property": ["Our DFT code, r²SCAN+U single point with density of states, 2 runs (20 atoms, 100 k-points, 800-point k-mesh for the density of states, spin-polarised): 88 s to 1.9 min each on 16 vCPUs (AMD EPYC).", "Of these, the runs added for the analysis of the shells used 30 vCPU-minutes.", "Of these, the runs added for the analysis of the band edges used 23 vCPU-minutes."]}}